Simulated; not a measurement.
{"formula": "HoIr2", "space_group": "Fd-3m", "property": "electron–phonon coupling and superconductivity", "method": {"name": "Harmonic phonons and their coupling to the electrons by linear response in r²SCAN, without spin–orbit coupling, and then the isotropic Eliashberg equations, with an assumed μ* of 0.13, the conventional value (arXiv:cond-mat/9604124), which we take at the phonons' root mean square energy", "program": "our DFT code", "known_error": "In our tests on 39 superconductors it gave 0.3 to 5.5 times the measured transition temperature, and typically 1.3 times, on 20 its λ was typically 1.5 times the value inferred from experiment, and a few metals that hardly superconduct, or don't, got transitions of up to 12 K, but no crystal in those tests has 4f moments."}, "notes": ["The mesh of phonons stands for a supercell 13 Å wide. The electrons' smearing of 0.4 eV, with which the phonons were calculated, can hide a weak charge-density wave. For the sums over the Fermi surface, the phonons and their coupling were interpolated onto a much denser mesh.", "The anisotropic transition temperature is from equations that let the gap vary over the Fermi surface, and follow the density of states away from the Fermi level.", "The 4f moments of Ho, which would break the pairs and could remove any transition, are left out. Spin–orbit coupling is left out, which may matter with Ir.", "A transition temperature of zero means that none was found down to 0.1 K.", "The remaining notes are on the crystal's structure and ground state.", "Ho is calculated as trivalent, with its 4f electrons held in the core, so their moment and levels are left out. Its PAW file is pslibrary's, regenerated with an added f projector that was set by agreement with VASP.", "The ground state's values with spin–orbit coupling are our DFT code's without it, plus the changes that VASP finds in r²SCAN, since our DFT code can't add it with our PAW files that hold 4f electrons in the core."], "structure": {"origin_choice": 2, "cell": {"a": 7.507}, "sites": [["Ho", "8a", 0.125, 0.125, 0.125], ["Ir", "16d", 0.5, 0.5, 0.5]], "relaxed_in": "r²SCAN", "starting_structure": "a measured one from the Crystallography Open Database"}, "values": {"electron_phonon_coupling_lambda": 0.36, "lambda_by_the_element_that_moves": {"Ho": 0.1, "Ir": 0.26}, "three_lowest_branches_share_of_lambda_percent": 19, "most_strongly_coupled_share_of_the_zone_that_gives_half_of_lambda_percent": 31, "superconducting_temperature_without_4f_moments_K": 0.0, "superconducting_temperature_at_other_mu_star_without_4f_moments_K": {"0.10": 0.24, "0.16": 0}, "superconducting_temperature_anisotropic_without_4f_moments_K": 0.12, "sommerfeld_coefficient_with_phonon_enhancement_mJ_per_K2_per_mol_of_formula_units": 5.0, "states_of_both_spins_at_fermi_level_per_eV_per_atom": 0.52, "plasma_energy_eV": 2.5, "root_mean_square_fermi_speed_1e6_m_per_s": 0.29, "coupling_weighted_logarithmic_mean_phonon_energy_meV": 11, "coupling_weighted_root_mean_square_phonon_energy_meV": 12, "lambda_times_mean_square_phonon_energy_meV2": 54, "phonon_energy_below_which_half_of_lambda_lies_meV": 10, "highest_phonon_energy_meV": 28}, "ground_state": {"method": "r²SCAN", "program": "our DFT code", "energy_above_hull_meV_per_atom": 0, "magnetic_order_without_4f_moments": "none"}, "notes_on_the_results": {"notes": ["With an eighth of the points on the mesh for the Fermi surface, λ comes out 1% higher. The density of states on the mesh for the Fermi surface is 4% below the converged one, so λ is probably about as much too low. The figure that is given for the states at the Fermi level is the converged one, and not the mesh's. The phonons' own mesh wasn't refined. At q = (0.5, 0.5, 0.5) in the reciprocal axes of the cell that is given, where a distortion would double the primitive cell, the phonons are merely interpolated, so an instability there could be missed.", "The remaining notes are on the crystal's structure and ground state.", "Spin–orbit coupling takes the ground state's density of states at the Fermi level from 0.52 to 0.64 per eV per atom."]}, "run_times": {"this_property": ["Our DFT code, r²SCAN single point, 2 runs (6 atoms): 5 s (5×5×5 k-mesh) and 7 s (1,024 k-points) on 4 vCPUs (AMD EPYC).", "Our DFT code, r²SCAN relaxation (6 atoms, 7×7×7 k-mesh, 2 steps): 7 s on 4 vCPUs (AMD EPYC).", "Our DFT code, r²SCAN DFPT electron–phonon coupling with its ground state, Boltzmann resistivity and Eliashberg equations (6 atoms, 432 k-points, 16-point q-mesh, 8,192-point fine k- and q-mesh): 15 min on 16 vCPUs (AMD EPYC).", "Together these used 3.9 vCPU-hours."]}}